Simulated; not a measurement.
{"formula": "Ba6RhAg", "space_group": "R-3", "property": "electric field gradients and quadrupole couplings", "method": {"name": "r²SCAN", "program": "dft", "known_error": "These runs use the DFT code's usual PAW data, as the ground state did."}, "notes": ["The gradients are for atoms at rest. Vzz is the tensor's principal value of largest size. A coupling is the size of eQVzz/h, for the isotope's tabulated quadrupole moment Q (Stone, IAEA, INDC(NDS)-0833, 2021).", "The gradients are those of the magnetic state, whose order, uneven filling of the orbitals or slight distortion can give a site a gradient or an asymmetry that the structure's symmetry forbids. Where it makes a site's atoms differ, the largest is given. An NQR line leaves out the hyperfine field of that order, which would split it.", "The remaining notes are on the crystal's structure and ground state.", "r²SCAN can give a metal moments that are too large, or that the real one lacks, and can choose the wrong order."], "caution": "Some of these results are doubtful; see the notes after them.", "values": {"sites": {"Ba": {"Vzz_1e21_V_per_m2": -6.42, "asymmetry": 0.34, "Vzz_axis": "at 24° to its shortest bond (to Rh)", "isotope": "137Ba", "quadrupole_coupling_size_MHz": 36.6, "highest_NQR_line_MHz": 18.7}, "Rh": {"Vzz_1e21_V_per_m2": -0.28, "asymmetry": 0.0}, "Ag": {"Vzz_1e21_V_per_m2": 0.39, "asymmetry": 0.0}}}, "structure": {"cell": {"a": 7.932, "c": 22.861}, "sites": [["Ba", "18f", 0.0009, 0.3149, 0.9213], ["Rh", "3a", 0, 0, 0], ["Ag", "3b", 0, 0, 0.5]], "relaxed_in": "r²SCAN", "starting_structure": "a calculated one from the Alexandria database"}, "ground_state": {"method": "r²SCAN", "program": "dft", "energy_above_hull_meV_per_atom": 23, "magnetic_order": "ferromagnetic", "kind_of_order_is_decided_in_this_method": false}, "notes_on_the_results": {"notes": ["At Rh and Ag, a coarser mesh of k-points may change the gradient by up to a quarter, or by 0.04 × 10²¹ V/m² where it is small.", "The remaining notes are on the crystal's structure and ground state.", "The magnetic order is undecided, since no order with opposed spins was tried."]}, "run_times": {"this_property": ["r²SCAN single point with electric field gradients (8 atoms, 11×11×11 k-mesh, spin-polarised): 3.3 min on 16 vCPUs (Intel Xeon).", "r²SCAN single point with electric field gradients on a coarser k-mesh as a check (8 atoms, 448 k-points, spin-polarised): 67 s on 16 vCPUs (Intel Xeon).", "Together these used 71 vCPU-minutes."]}}